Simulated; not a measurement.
{"formula": "TaWB2", "space_group": "Pmc2_1", "property": "Bader charges", "method": {"name": "r²SCAN, with Bader's analysis of the density", "program": "our DFT code", "known_error": "In our tests on over 100 crystals, our DFT code's and VASP's mean charges of an element differed by 0.01 e in the median, and by about 0.3 e at most, in perchlorates, where our DFT code's match a calculation with all the electrons."}, "notes": ["Sites are numbered by element in the order of the structure's list, and are given only where an element's atoms differ by 0.05 e or more.", "A Bader charge is not an oxidation state: in a salt it's usually smaller, and in an alloy it also counts how the atoms share the space.", "Our own script averages the atoms' charges, and gives any maximum of the density on a bond between two like atoms of a non-metal or metalloid to those atoms.", "Electrons between the atoms, as in an electride, count as an atom's unless the density has a maximum there.", "The values leave out spin–orbit coupling."], "caution": "The crystal's structure or ground state is in some doubt; see the notes after the results.", "values": {"mean_charges_e": {"Ta": 1.35, "W": 0.62, "B": -0.99}, "charges_of_unlike_sites_e": {"B1": -0.93, "B2": -1.04}, "mean_basin_volumes_Å3": {"Ta": 11.8, "W": 13.8, "B": 8.7}}, "structure": {"cell": {"a": 3.128, "b": 4.584, "c": 6.01}, "sites": [["Ta", "2a", 0, 0.1287, 0], ["W", "2b", 0.5, 0.3684, 0.3508], ["B", "2a", 0, 0.3578, 0.6402], ["B", "2b", 0.5, 0.1522, 0.7079]], "relaxed_in": "r²SCAN", "starting_structure": "a calculated one from the Alexandria database"}, "ground_state": {"method": "r²SCAN", "program": "our DFT code", "energy_above_hull_meV_per_atom": 8, "magnetic_order": "none"}, "notes_on_the_results": {"notes": ["The remaining notes are on the crystal's structure and ground state.", "The crystal lies 8 meV per atom above another structure of this formula, one built by analogy with a form of TaMoB₂, in space group Amm2."]}, "run_times": {"this_property": ["Our DFT code, r²SCAN single point with Bader charges (8 atoms, 1,008 k-points): 37 s on 4 vCPUs (AMD EPYC)."]}}